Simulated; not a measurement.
{"step": "CH2C(O)CHCO* → CH2C(CH)O* + CO*", "face": "Pt(111)", "about": "Part of a network of reactions for the thermal atomic layer deposition of Pt on itself. The slab was cut from the crystal at rev-vdW-DF2's lattice (a = 3.954 Å), and is 6.8 Å thick, with its lowest 50% of atoms held. In rev-vdW-DF2's tests of this slab with Cl, CO and an adatom, a finer k-mesh than the energies' moved an energy of adsorption by up to 0.02 eV (1.5%), a wider cell (where the site was the same) by 0.03 eV (1.7%), and more held layers by 0.04 eV (2.7%), where the percentages are of those energies' mean size.", "method": "Plane-wave PAW DFT in our DFT code. rev-vdW-DF2 made the structures and vibrations, from starts that learned potentials proposed, and r²SCAN+rVV10, optB88-vdW and RPBE are single points on those structures. optB88-vdW is close kin to rev-vdW-DF2, so their agreement shows little, and RPBE has no dispersion, so it binds large fragments too weakly. A star marks what is adsorbed. Each fragment is alone in its cell on a clean face, where a film that grows is crowded and rough. Energies are electronic, with no zero-point energy unless they say so. The slab is Pt76, with its lowest 38 atoms held, in a cell of 1.29 nm² by 22.5 Å, with a dipole correction. Its k-mesh is 2×2 shifted for structures and 3×3 shifted for energies, which are extrapolated from a Gaussian smearing of 0.2 eV. Each energy had a search for lower electronic states. rev-vdW-DF2's also tested for a magnet, and the other methods have spin only where it found one. Wavenumbers are with the slab held still, so by the reduced mass the stretch of a bond to one of its atoms is too low, by up to about half where that atom is much the lighter. Reactants and products are each at their lowest found, and apart, from runs that aren't among those timed here. Atoms count as bonded within 1.22 times the sum of their covalent radii plus 0.1 Å, and hollows of different stacking aren't told apart.", "search": "The learned potential PET-MAD began 18 scans and 40 guesses with the bonds half made, and refined the lowest, which it also tried at 24 other places. Another learned potential climbed from 32 copies of the lowest tops. DFT tried 2 of the lowest paths, and a lower one may exist. Moves between sites and conformers are taken to be faster than the step. One calculator jumped between all these structures, which is the likely cause of any warning on its trajectory's energy.", "known_errors": ["Against 15 barriers of small molecules on Ru, Rh, Ir and NiAl, derived from measurements (three are those of functionals that match molecular beams, one of them RPBE), the mean absolute error was 0.41 eV (46% of the mean size) in rev-vdW-DF2, 0.50 (55%) in r²SCAN+rVV10, 0.35 (39%) in optB88-vdW and 0.16 (18%) in RPBE. On average rev-vdW-DF2 put the 7 from the gas 0.56 eV (77%) too low, the 5 splittings on the surface 0.29 eV (31%) too low and the 3 recombinations 0.28 eV (22%) too high. In rev-vdW-DF2, 29 differences between them of over 0.2 eV (0.87 on average) were 58% off, and 86% had the right sign. So rev-vdW-DF2 missed our pass mark (0.2 eV and 25%, with differences under 50% off and 85% right in sign). RPBE met it. Trends between faces are barely tested. No measured case had a halogen, a precursor or a large ligand, or was on Mo or a silicide.", "A random 162 steps were searched again on PET-MAD alone, about three times as hard and from another seed. In rev-vdW-DF2 its top was over 0.1 eV lower (about 14% of a typical barrier) in 24, and that much higher in 11. Only 10 of the lower ones were converged saddles that lead to the products, and those were at most 0.5 eV lower.", "As a test of the program alone, VASP made r²SCAN+rVV10 single points on the same structures for 1099 steps of smaller fragments without spin. Its barriers differed from our DFT code's by a mean 0.004 eV (0.6% of their mean size), and by at most 0.03."], "outcome": "The top is a saddle that was converged on DFT's forces, with a negative curvature along its mode. DFT relaxations from its two sides gave the structures before and after it. Those could stop at 0.05 eV/Å, so either may be a shelf and no true minimum.", "top_above_the_reactants_eV": {"rev-vdW-DF2": 0.91, "r²SCAN+rVV10": 1.04, "optB88-vdW": 0.88, "RPBE": 0.64, "range": "0.40 eV, 46% of their mean size (0.16 eV without RPBE)"}, "reaction_energy_eV": {"rev-vdW-DF2": -0.48, "r²SCAN+rVV10": -0.47, "optB88-vdW": -0.45, "RPBE": -0.73, "range": "0.28 eV, 53% of their mean size (0.03 eV without RPBE)", "signs": "agree"}, "rates": {"about": "By transition-state theory, at kT/h over the highest in free energy of the top and the two sides, with no tunnelling, diffusion or count of equivalent paths. Where two fragments meet, a constant is per site, and is to be multiplied by both coverages. The adsorbate's atoms vibrate harmonically on a rigid slab, with imaginary modes and those under 50 cm⁻¹ raised to that, which understates the entropy of what is loosely bound.", "°C": [200, 300, 400], "forward": {"rev-vdW-DF2_zero_point_change_to_the_top_eV": -0.08, "rev-vdW-DF2_prefactor_over_the_top_at_300_°C_per_s": "1.0e+14", "log10_rate_constant_per_s": {"rev-vdW-DF2": [5.0, 6.7, 7.9], "r²SCAN+rVV10": [3.7, 5.6, 6.9], "optB88-vdW": [5.4, 7.0, 8.1], "RPBE": [7.9, 9.1, 9.9], "range": [4.2, 3.5, 3.0], "range_without_RPBE": [1.7, 1.4, 1.2]}}, "backward": {"rev-vdW-DF2_zero_point_change_to_the_top_eV": -0.01, "rev-vdW-DF2_prefactor_over_the_top_at_300_°C_per_s": "1.8e+13", "log10_rate_constant_per_s": {"rev-vdW-DF2": [-1.5, 1.1, 2.9], "r²SCAN+rVV10": [-2.8, 0.1, 2.1], "optB88-vdW": [-0.8, 1.7, 3.4], "RPBE": [-1.3, 1.3, 3.1], "range": [2.0, 1.6, 1.3], "range_without_RPBE": [2.0, 1.6, 1.3]}}}, "in_rev-vdW-DF2": {"apart": {"CH2C(O)CHCO*": "C to 1 Pt (×3); O to 1 Pt", "CH2C(CH)O*": "C to 2 Pt; C to 1 Pt", "CO*": "C to 3 Pt"}, "along_the_path": {"before": {"eV_against_the_top_on_the_structures_mesh": -0.81, "parting_C6–C8_Å": 1.51, "bonded": "C to 1 Pt (×3)"}, "top": {"eV_against_the_top_on_the_structures_mesh": 0.0, "parting_C6–C8_Å": 2.17, "bonded": "C to 1 Pt (×3)"}, "after": {"eV_against_the_top_on_the_structures_mesh": -1.19, "parting_C6–C8_Å": 4.14, "bonded": "C to 1 Pt (×2); C to 2 Pt"}}, "at_the_top": {"bonds_to_the_slab_Å": {"C1–Pt(s)": [2.08], "C6–Pt(s)": [1.96], "C8–Pt(s)": [1.9]}, "own_bonds_Å": {"C1–H2": 1.1, "C1–H3": 1.1, "C1–C4": 1.5, "C4–O5": 1.23, "C4–C6": 1.49, "C6–H7": 1.1, "C8–O9": 1.16}, "bader_charge_e": -0.12, "bader_charges_e": {"C1": -0.09, "H2": 0.06, "H3": 0.05, "C4": 0.96, "O5": -1.02, "C6": -0.13, "H7": 0.1, "C8": 1.01, "O9": -1.07}, "work_function_eV": {"clean": 5.95, "with_it": 6.08}, "d_band_centre_of_the_bonded_atoms_when_clean_eV": -2.18, "largest_move_of_a_slab_atom_Å": 0.23, "wavenumbers_cm-1": "408i 51 57 91 114 167 225 345 383 405 454 480 622 669 722 783 826 1022 1080 1114 1162 1372 1620 1929 2935 3015 3016", "structure_Å": "C1 0.00 0.00 2.20; H2 -0.96 0.36 2.58; H3 0.14 -1.04 2.54; C4 1.11 0.85 2.74; O5 1.01 1.46 3.79; C6 2.40 0.99 2.01; H7 3.27 1.30 2.62; C8 2.91 -1.12 2.07; O9 3.17 -1.50 3.14; Pt(s) 0.00 -0.09 0.12; Pt(s) 2.32 1.61 0.15; Pt(s) 2.68 -1.28 0.20"}}, "run_times": ["a search for a fragment's poses with the learned potential PET-MAD (85 atoms): 598 s on 16 vCPUs (AMD EPYC).", "a search for a step's saddles with the learned potential PET-MAD (85 atoms): 1,344 s on 16 vCPUs (Intel Xeon).", "rev-vdW-DF2 search for a saddle and its ends in our DFT code, with the learned potential PET-MAD choosing the steps (85 atoms): 2,310 s on 16 vCPUs (Intel Xeon).", "rev-vdW-DF2 relaxation of a slab in our DFT code (76 atoms): 85 s on 16 vCPUs (Intel Xeon).", "rev-vdW-DF2 single point on a slab in our DFT code, with a search for lower electronic states, 3 runs (76 to 85 atoms): 46 to 482 s each on 16 vCPUs (AMD EPYC, Intel Xeon).", "r²SCAN+rVV10 single point on a slab in our DFT code, with a search for lower electronic states, 2 runs (76 to 85 atoms): 208 to 452 s each on 16 vCPUs (AMD EPYC, Intel Xeon).", "optB88-vdW single point on a slab in our DFT code, with a search for lower electronic states, 2 runs (76 to 85 atoms): 70 to 71 s each on 16 vCPUs (AMD EPYC).", "RPBE single point on a slab in our DFT code, with a search for lower electronic states, 2 runs (76 to 85 atoms): 65 to 78 s each on 16 vCPUs (AMD EPYC).", "searches for saddles and their ends with a learned potential, and not DFT (85 atoms): 20 s on one shared H100.", "rev-vdW-DF2 force constants of an adsorbate by finite differences in our DFT code, 2 runs (85 atoms): 733 to 740 s each on 16 vCPUs (AMD EPYC, Intel Xeon)."]}